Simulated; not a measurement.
{"formula": "Na2HgSe2", "space_group": "I4/mmm", "property": "spin–orbit splittings at the band edges", "method": {"name": "r²SCAN with spin–orbit coupling", "program": "dft", "known_error": "In our tests on 11 semiconductors with no atom heavier than tellurium, r²SCAN's split-off energies were typically 5% under the measured ones (in Carrier and Wei, arXiv:cond-mat/0403409), while its gaps are usually too narrow, and its spin splittings have had only one test against measurement (Sakano et al., arXiv:1205.3005)."}, "notes": ["The bands, and so the gap, were made self-consistent with spin–orbit coupling, with no atom moved.", "The crystal has an inversion, which with time reversal keeps every level twofold, so no band's spins are split.", "Coordinates of k are in the reciprocal axes of the conventional cell.", "The remaining notes are on the crystal's structure and ground state.", "The gap in r²SCAN+rVV10 is typically 20 to 30% too narrow, by our tests.", "With spin–orbit coupling a gap in r²SCAN+rVV10 is usually too narrow, so it needn't be nearer the real one than the gap without."], "structure": {"cell": {"a": 4.204, "c": 16.246}, "sites": [["Na", "4e", 0, 0, 0.3345], ["Hg", "2a", 0, 0, 0], ["Se", "4e", 0, 0, 0.1494]], "relaxed_in": "r²SCAN+rVV10", "starting_structure": "a calculated one, made by putting other elements into a structure from the Materials Project or the Crystallography Open Database and relaxing it with the learned potential PET-OMat"}, "values": {"r²SCAN_gap_without_the_coupling_eV": 1.46, "r²SCAN_gap_with_the_coupling_eV": 1.34, "valence_top_at": "zone-boundary point k = (0, 0, 1)", "conduction_bottom_at": "Γ", "valence_spin_splitting_meV": 0, "valence_spin_splitting_coefficient_α_eV_Å": 0, "conduction_spin_splitting_meV": 0, "conduction_spin_splitting_coefficient_α_eV_Å": 0}, "ground_state": {"method": "r²SCAN+rVV10", "program": "dft", "energy_above_hull_meV_per_atom": 38, "magnetic_order": "none"}, "notes_on_the_results": {"notes": ["Without the coupling, neither edge is a threefold level that lies clear of the other bands, so no split-off energy is given.", "The remaining notes are on the crystal's structure and ground state.", "The crystal lies 38 meV per atom above another structure of this formula, one built by analogy with a form of Na₂HgS₂, in space group Pbca."]}, "run_times": {"this_property": ["r²SCAN single point, 2 runs (5 atoms): 5 s (64 k-points) and 6 s (243 k-points) on 4 vCPUs (AMD EPYC).", "r²SCAN single point with band energies, 3 runs (5 atoms, 64 k-points): from 5 s (bands at 11 k-points) to 7 s (bands at 55 k-points) on 4 vCPUs (AMD EPYC), summing to 18 s.", "r²SCAN+SOC single point with band energies (5 atoms, 64 k-points, with a search for the band edges over many further k-points): 5 s on 16 vCPUs (Intel Xeon).", "Together these used 3.3 vCPU-minutes."]}}